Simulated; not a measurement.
{"film": "amorphous In–Ga–Zn oxide (In:Ga:Zn = 3:1:1)", "defect": "an oxygen vacancy", "method": "Plane-wave PAW DFT in VASP 6.6.1, with the potentials In_d, Ga_d_GW, Zn, O and H, at 450 eV, in a periodic amorphous cell of about 72 metal atoms, made self-consistent at the one k-point (¼, ¼, ¼). Each run begins with a rough one in PBEsol, which in a charged cell gives a BRMIX warning, as it starts from neutral atoms. Every run is a single point at a structure that r²SCAN relaxed in our DFT code, in a cell that a learned potential had quenched. A defect's structure is a minimum from a search about one site. It needn't be the lowest there, nor its charge the stable one. The cell has one defect for about 100 O, and a uniform background cancels any charge. Its O are matched to the perfect film's by the least movement, which also names any vacant site, and a distance from the defect is from the nearest of that site and its H. r²SCAN and LAK are meta-GGAs, and HSE06 is a screened hybrid. A quadrupole coupling, as NMR sees it, is C_Q = eQV_zz/h, where V_zz is the largest principal value in size of the electric field gradient at the nucleus, with the atoms at rest and no spin. η is that tensor's asymmetry, from 0 to 1, and near 1 the sign of C_Q means little. Q is 2.85783 for ²H, −25.58 for ¹⁷O, 772 for ¹¹⁵In, 107 for ⁷¹Ga and 122 for ⁶⁷Zn, in mb (Pyykkö, Mol. Phys. 116, 1328, 2018), the last good to 8%. The cores are frozen, so their polarisation is left out. The atoms described are any H, any hydroxyl's O, the nearest metal to any H on metal and, where electrons are trapped, the nearby metal or pair of metals whose spheres gain most s electrons in r²SCAN. Beside an H, those must also match the metals that hold the electrons in our DFT code. If that leaves no O or no metal, the most changed one is added, which is that within 4 Å whose 1s level the defect moves most, up or down. In, Ga and Zn count as bonded to O within 2.65, 2.35 and 2.5 Å, and to H within 2.45, 2.2 and 2.25, and H to O within 1.3.", "film's_making": "The film is modelled by 8 cubic, periodic and stoichiometric cells of 168 atoms, with no surface and no hydrogen of their own. A learned potential cooled each from a melt, at 10 K/ps from 1,900 to 700 K, at no pressure. r²SCAN relaxed the cells to zero pressure, though a cube keeps a shear stress of about 1 GPa, and aged them: it put a vacancy (neutral, and +2) or a proton at each O, or a hydride beside each metal atom, relaxed, undid that and relaxed again, and kept any form that was over 0.04 eV lower with no O–O or metal–metal bond. A wider search can still find lower ones. A sputtered or ALD film isn't made so, and its structure may differ.", "known_errors": "Against PySCF's r²SCAN with all electrons in 11 small molecules, the gradients at In, Ga and Zn were on average 10 to 12% too small with the usual potentials, and 2 to 4% with semicore ones, which free the next s and p shells. With either they were about 4% too small at O, and 3% too large at H. In four cells of amorphous InGaZnO₄, semicore potentials raised In's by 10%, Ga's by 9% and Zn's by 4%. No value here is corrected for that. In five defects' cells with the usual potentials, a cutoff of 600 eV or four k-points moved an element's in r²SCAN by under 1% on average. No larger cell was tried, and no second code has repeated a film.", "lab_check": "Against seven measured couplings of Zn, Ga and O in crystalline oxides and hydroxides, r²SCAN's median miss was 20%, which misses our bar of 15%, LAK's 20% and HSE06's 18%. r²SCAN's were 20 to 26% too small at three Ga, 43% at the one Zn, and up to 17% too large at three O. With semicore potentials, which we tried afterwards, its median miss was 18%. We found none at In or H, or in a film.", "series": "Quadrupole couplings: oxygen vacancies in amorphous In–Ga–Zn oxide (In:Ga:Zn = 3:1:1)", "cell": {"name": "cell 3, site 71", "atoms_with_no_defect": "In42 Ga14 Zn14 O98", "side_Å": 13.0, "film's_density_g/cm³": 6.27}, "charge": "0", "metals_about_the_vacant_site_in_the_perfect_film": "In2GaZn", "atoms_within_4_Å_of_the_defect_or_described_below,_by_their_numbers_in_this_cell,_xyz_in_Å": "the vacant site: 0.00 0.00 0.00; In 30: 1.35 0.21 0.46; Ga 48: -0.40 0.22 -1.63; Zn 60: -1.08 -2.15 0.52; In 23: -1.21 1.37 1.74; O 143: -1.88 -0.67 1.59; O 96: 0.78 1.03 2.36; O 108: -2.20 0.70 -1.48; O 150: -0.83 2.77 0.20; O 158: -0.53 -1.47 -2.51; O 164: 2.07 -1.59 1.50; O 112: 2.27 2.11 -0.07; O 165: 0.36 -3.09 -0.25; O 102: 2.93 -0.58 -1.08; O 87: 0.60 1.17 -2.93; In 7: -3.64 -0.26 -0.11; O 81: -2.90 -2.26 -0.35; In 32: 0.81 3.51 -0.86; In 5: 2.59 -2.65 -0.28; O 127: -3.40 1.64 0.86", "nuclei": [{"nucleus": "¹⁷O of atom 143", "is": "the most changed O within 4 Å", "neighbours_(and_how_many_O_each_metal_has)": "Ga at 1.92 Å (4 O), Zn at 1.99 Å (4 O), In at 2.15 Å (5 O), In at 2.48 Å (6 O)", "from_the_defect_Å": 2.55, "in_the_perfect_film": "Ga at 1.87 Å (4 O), Zn at 1.99 Å (4 O), In at 2.14 Å (6 O), In at 2.54 Å (6 O)", "moved_from_there_Å": 0.19, "in_the_perfect_film_in_r²SCAN": {"C_Q_MHz": -2.64, "η": 0.7}, "C_Q_MHz": {"r²SCAN": 2.79, "LAK": 2.61, "HSE06": 2.87}, "η": {"r²SCAN": 0.68, "LAK": 0.67, "HSE06": 0.75}}, {"nucleus": "¹¹⁵In of atom 30", "is": "a metal with a share of the trapped electrons", "neighbours": "O at 2.14, 2.17, 2.20 and 2.34 Å; nearest metal Ga at 2.73 Å", "from_the_defect_Å": 1.45, "in_the_perfect_film": "O at 2.09, 2.10, 2.17, 2.20, 2.23 and 2.31 Å; nearest metal In at 3.14 Å", "moved_from_there_Å": 0.73, "s_electrons_gained_in_r²SCAN": 0.14, "in_the_perfect_film_in_r²SCAN": {"C_Q_MHz": 83, "η": 0.82}, "C_Q_MHz": {"r²SCAN": -155, "LAK": -168, "HSE06": -169}, "η": {"r²SCAN": 0.38, "LAK": 0.31, "HSE06": 0.33}}, {"nucleus": "⁷¹Ga of atom 48", "is": "a metal with a share of the trapped electrons", "neighbours": "O at 1.87, 1.90 and 1.91 Å; nearest metal In at 2.73 Å", "from_the_defect_Å": 1.7, "in_the_perfect_film": "O at 1.84, 1.84, 1.87 and 1.89 Å; nearest metal Zn at 3.08 Å", "moved_from_there_Å": 0.16, "s_electrons_gained_in_r²SCAN": 0.07, "in_the_perfect_film_in_r²SCAN": {"C_Q_MHz": 14.1, "η": 0.61}, "C_Q_MHz": {"r²SCAN": 11.6, "LAK": 12.7, "HSE06": 12.0}, "η": {"r²SCAN": 0.61, "LAK": 0.48, "HSE06": 0.63}}], "other_atoms_within_4_Å": {"columns": "the atom (and its neighbours), its distance from the defect in Å, C_Q in MHz in the perfect film in r²SCAN, the same here in r²SCAN, LAK and HSE06, and η here in r²SCAN", "rows": ["Zn 60 (4 O) 2.47 -30.4 -29.3 -29.7 -30.7 0.48", "In 23 (5 O, was 6 O) 2.52 99 -101 -99 -106 0.80", "O 96 (In3) 2.69 4.78 5.63 5.22 5.90 0.77", "O 108 (In2GaZn, was InGaZn) 2.74 4.42 3.92 3.70 4.02 0.90", "O 150 (In3) 2.90 5.08 5.30 4.89 5.60 0.69", "O 158 (InGa2) 2.95 5.07 5.20 4.84 5.42 0.40", "O 164 (In4) 3.01 -1.92 -1.62 -1.61 -1.68 0.18", "O 112 (In3Zn) 3.10 2.24 2.35 2.21 2.40 0.76", "O 165 (In2Zn2) 3.12 2.14 2.41 2.27 2.49 0.89", "O 102 (In4) 3.17 5.68 5.23 4.84 5.58 0.28", "O 87 (In2Ga) 3.21 4.02 4.44 4.04 4.73 0.87", "In 7 (6 O) 3.65 -204 103 103 108 0.64", "O 81 (In2GaZn) 3.69 -1.98 1.61 -1.48 -1.74 0.99", "In 32 (5 O) 3.70 219 181 181 191 0.55", "In 5 (6 O) 3.71 -212 -211 -209 -221 0.58", "O 127 (In4) 3.87 2.75 1.90 1.73 2.07 0.27"]}, "run_times": ["r²SCAN ground state, with core levels and field gradients, in VASP, 2 runs (167 to 168 atoms): 531 to 578 s each on 16 vCPUs (Intel Xeon).", "LAK ground state, with core levels and field gradients, in VASP (167 atoms): 790 s on 16 vCPUs (Intel Xeon).", "HSE06 ground state, with core levels and field gradients, in VASP (167 atoms): 3,466 s on 16 vCPUs (AMD EPYC)."]}